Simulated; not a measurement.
{"formula": "Ba3Gd4O9", "space_group": "R3", "property": "lattice thermal conductivity", "of": {"temperature_K": 300}, "method": {"name": "harmonic phonons by finite displacements in r²SCAN", "program": "Our DFT code for the forces and phonopy 4.13 for the interpolation, with our own scripts for the force constants and sums", "known_error": "In our tests of r²SCAN, 11 of 136 crystals with a measured structure had an imaginary mode, and in 7 crystals whose lowest mode was at 20i to 73i cm⁻¹, VASP's lay within 9 cm⁻¹ of it."}, "notes": ["Wavevectors q are in the reciprocal axes of the conventional cell.", "The remaining notes are on the crystal's structure and ground state.", "The gap in r²SCAN is typically 20 to 30% too narrow, by our tests.", "r²SCAN can choose the wrong magnetic order, or give one to a crystal that really has none."], "caution": "Some of these results are doubtful; see the notes after them.", "structure": {"cell": {"a": 6.165, "c": 25.827}, "sites": [["Ba", "3a", 0, 0, 0], ["Ba", "3a", 0, 0, 0.1676], ["Ba", "3a", 0, 0, 0.5784], ["Gd", "3a", 0, 0, 0.3024], ["Gd", "3a", 0, 0, 0.4282], ["Gd", "3a", 0, 0, 0.7397], ["Gd", "3a", 0, 0, 0.8661], ["O", "9b", 0.0151, 0.4304, 0.0289], ["O", "9b", 0.0939, 0.759, 0.9174], ["O", "9b", 0.1023, 0.3449, 0.4747]], "relaxed_in": "r²SCAN", "starting_structure": "a calculated one from the Open Quantum Materials Database"}, "values": {"conductivity_W_per_m_K": null}, "ground_state": {"method": "r²SCAN", "program": "our DFT code", "energy_above_hull_meV_per_atom": 33, "magnetic_order": "ferrimagnetic", "kind_of_order_is_decided_in_this_method": false}, "notes_on_the_results": {"notes": ["No conductivity was calculated, since the Boltzmann equation needs every phonon to be real.", "There are imaginary modes at 1 of the 4 wavevectors that were calculated. The lowest calculated mode is 12i cm⁻¹ at q = (0, 1/2, 1). It has 90% of its kinetic energy on Ba, and moves the atoms mostly along c. Ba moves furthest. So the crystal would probably distort at 0 K, unless zero-point motion prevents it. Heat can make such a structure stable, which harmonic phonons can't show.", "The remaining notes are on the crystal's structure and ground state.", "The magnetic order is undecided, since the lowest states are too close to rank with confidence. Its opposed Gd moments are equal, as in an antiferromagnet, and it counts as ferrimagnetic only because no symmetry relates their sites."]}, "run_times": {"this_property": ["Our DFT code, r²SCAN single point, 33 runs (16 atoms, 32 k-points, spin-polarised): 38 s to 2.6 min each on 4 vCPUs, summing to 43 min.", "Our DFT code, r²SCAN single point, 112 runs (32 atoms, 16 k-points, spin-polarised): 28 to 50 s each on 16 vCPUs (AMD EPYC), summing to 68 min.", "Our DFT code, PBEsol single point (16 atoms, 32 k-points, spin-polarised): 15 s on 4 vCPUs (AMD EPYC).", "Our DFT code, PBEsol single point (16 atoms, 196 k-points, spin-polarised): 18 s on 16 vCPUs (AMD EPYC).", "Our DFT code, PBEsol relaxation (16 atoms, 32 k-points, spin-polarised, 7 steps): 15 s on 16 vCPUs (AMD EPYC).", "Our DFT code, PBEsol single point with band energies, 3 runs (16 atoms, 196 k-points, spin-polarised): from 23 s (bands at 15 k-points) to 25 s (bands at 25 k-points) on 16 vCPUs (AMD EPYC), summing to 72 s.", "Our DFT code, PBEsol DFPT permittivity and Born charges with their ground state (16 atoms, 81 k-points, 200-point k-mesh for the field's response in a reduced basis, spin-polarised): 4.2 min on 16 vCPUs (AMD EPYC).", "phonopy, phonon spectrum and thermal properties from given force constants (16 atoms): 6 s on 4 vCPUs (AMD EPYC).", "phonopy, phonon density of states from given force constants (16 atoms): 3 s on 4 vCPUs (AMD EPYC).", "Together these used 23 vCPU-hours."]}}